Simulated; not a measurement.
{"formula": "Zn3GaB6PO12", "space_group": "R3m", "property": "Seebeck coefficient against doping and temperature", "of": {"carriers": "holes"}, "method": {"name": "Boltzmann equation at a constant relaxation time, on r²SCAN's bands with spin–orbit coupling", "program": "The DFT code and BoltzTraP2 26.3.1", "known_error": "In our only tests with gaps over 1 eV in r²SCAN, on three oxides and TiCoSb, whose gaps reach 2.2 eV, it fell short of all 14 measured coefficients, typically by a third."}, "notes": ["BoltzTraP2 interpolated the bands from 166 k-points that symmetry leaves distinct, and misses further points near the edges by about 1 meV.", "Each mass is that of one parabolic band with as many holes and the same conductivity or Seebeck coefficient.", "The values without an axis are for grains of all orientations side by side.", "While one sign of carrier conducts, the coefficient depends on how the relaxation time changes with energy, and not on its length. The second set of values has scattering in proportion to the density of states, which in doped crystals missed measurements by more, nearly always falling short, and sometimes had the wrong sign.", "Doping only moves the Fermi level in the static crystal's bands, which is crude at 10²¹ per cm³. Phonon drag and polarons are left out, and whether the crystal can be so doped or so heated isn't calculated.", "The remaining notes are on the crystal's structure and ground state.", "The gap in r²SCAN is typically 20 to 30% too narrow, by our tests."], "caution": "Some of these results are doubtful; see the notes after them.", "structure": {"cell": {"a": 10.799, "c": 6.58}, "sites": [["Zn", "9b", 0.1115, 0.8885, 0], ["Ga", "3a", 0, 0, 0.4594], ["B", "18c", 0.0835, 0.4147, 0.2781], ["P", "3a", 0, 0, 0.1196], ["O", "9b", 0.0917, 0.9083, 0.5885], ["O", "9b", 0.1906, 0.8094, 0.1999], ["O", "18c", 0.0501, 0.3821, 0.494]], "relaxed_in": "r²SCAN", "starting_structure": "a calculated one from the Materials Project"}, "values": {"net_doping_per_cm3": [1e+18, 1e+19, 1e+20, 1e+21], "seebeck_coefficient_microvolt_per_K": {"300 K": [782, 584, 385, 184], "600 K": [815, 616, 418, 216], "900 K": [826, 628, 429, 227]}, "seebeck_coefficient_with_scattering_by_density_of_states_microvolt_per_K": {"300 K": [779, 580, 382, 184], "600 K": [810, 612, 413, 210], "900 K": [821, 623, 424, 221]}, "seebeck_coefficient_by_axis_microvolt_per_K": {"a": {"300 K": [781, 582, 384, 183], "600 K": [814, 615, 417, 215], "900 K": [826, 627, 428, 226]}, "c": {"300 K": [802, 603, 404, 202], "600 K": [827, 629, 430, 227], "900 K": [835, 637, 438, 236]}}, "conductivity_over_relaxation_time_1e18_per_ohm_m_s": {"300 K": [0.008, 0.079, 0.79, 7.6], "600 K": [0.0062, 0.062, 0.62, 5.9], "900 K": [0.0048, 0.048, 0.48, 4.5]}, "conductivity_over_relaxation_time_by_axis_1e18_per_ohm_m_s": {"a": {"300 K": [0.011, 0.11, 1.1, 11], "600 K": [0.0085, 0.085, 0.85, 8.1], "900 K": [0.0065, 0.065, 0.65, 6.2]}, "c": {"300 K": [0.0018, 0.018, 0.18, 1.8], "600 K": [0.0016, 0.016, 0.16, 1.5], "900 K": [0.0013, 0.013, 0.13, 1.2]}}, "fermi_level_below_the_valence_band_top_eV": {"300 K": [-0.18, -0.12, -0.06, 0.0], "600 K": [-0.41, -0.29, -0.17, -0.04], "900 K": [-0.65, -0.47, -0.29, -0.1]}, "conductivity_mass_in_electron_masses": {"300 K": [3.5, 3.5, 3.6, 3.7], "600 K": [4.5, 4.5, 4.6, 4.8], "900 K": [5.9, 5.9, 5.9, 6.2]}, "seebeck_mass_in_electron_masses": {"300 K": [9.4, 9.4, 9.3, 8.4], "600 K": [6.0, 6.0, 6.0, 5.5], "900 K": [4.4, 4.4, 4.4, 4.0]}, "highest_power_factor_over_relaxation_time_1e10_W_per_m_K2_s": {"300 K": 26, "600 K": 28, "900 K": 23}, "doping_at_that_power_factor_per_cm3": {"300 K": 1e+21, "600 K": 1e+21, "900 K": 1e+21}, "seebeck_coefficient_at_that_power_factor_microvolt_per_K": {"300 K": 184, "600 K": 216, "900 K": 227}, "gap_of_these_bands_eV": 4.8}, "ground_state": {"method": "r²SCAN", "program": "dft", "energy_above_hull_meV_per_atom": 0, "magnetic_order": "none"}, "notes_on_the_results": {"notes": ["The bands have a gap of 4.80 eV, against a gap of 4.80 eV without spin–orbit coupling.", "Within 0.3 eV of their top, the valence bands have maxima at Γ (one valley, shared by 2 bands).", "The highest power factor is sought among the dopings of 10¹⁷ to 10²¹ per cm³ that give the coefficient the carriers' own sign, and leave the Fermi level within 0.5 eV of the gap. At 300, 600 and 900 K it is still rising at one of those limits."]}, "run_times": {"this_property": ["r²SCAN+SOC single point with band energies, 3 runs (23 atoms, 54 k-points): from 25 s (bands at 32 k-points) to 61 s (bands at 125 k-points) on 16 vCPUs (AMD EPYC), summing to 1.9 min.", "BoltzTraP2, band interpolation and Boltzmann transport (23 atoms, 14 bands, 166 irreducible k-points): 6 s on 4 vCPUs (Intel Xeon).", "BoltzTraP2, band interpolation and search for valleys (23 atoms, 14 bands, 166 irreducible k-points): 2 s on 4 vCPUs (Intel Xeon).", "Together these used 32 vCPU-minutes."]}}